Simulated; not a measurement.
{"formula": "Ba5Er2Al2ZrO13", "space_group": "P6_3/mmc", "property": "surface energy and band edges", "of": {"face": "(1 0 -1 0)", "termination": "Al2O (out of Ba3Er2Al2O3), with half a plane of O at 0.83 Å, Ba3Er2O2 (out of Ba3Er2Al2O3) at 1.73 Å and 4 O at 2.60 Å beneath it as cut"}, "method": {"name": "r²SCAN on a slab, with HSE06 for the band edges that are marked so", "program": "our DFT code", "known_error": "In our tests on ten faces, ionisation energies were on average 0.4 eV off in HSE06 and 0.8 in r²SCAN, and up to 1.1 and 1.7 too low (MgO), and seven faces' affinities 0.3 and 0.4 eV off on average, and up to 0.9 and 1.2; the surface energy is untested."}, "notes": ["The band edges are the crystal's own, and leave out the face's states in the gap.", "The cut isn't flat, but goes round some atoms.", "The cut breaks 18.9 Ba–O (2.89 to 3.34 Å), 2.7 Al–O (1.76 Å) and 2.7 Er–O (2.21 Å) bonds per nm², besides 1.3 Ba–O (3.44 Å) contacts, for the two new faces together.", "The band edges leave out the 4f levels of Er, which may really lie in the gap and set the ionisation energy or the affinity.", "The slab is bare and stoichiometric. A learned potential (PET-OMat) chose its cut and starting positions, from which r²SCAN relaxed it, with its middle held. A reconstruction may have been missed.", "The remaining notes are on the crystal's structure and ground state.", "Er is calculated as trivalent, with its 4f electrons held in the core, so their moment and levels are left out. Its PAW file is pslibrary's, regenerated with an added f projector that was set by agreement with VASP.", "The gap in r²SCAN is usually too narrow, but the 4f levels that are left out, above all Pr's and Tb's, can really lie inside a wide gap, and make the real one narrower still."], "structure": {"cell": {"a": 5.951, "c": 24.916}, "sites": [["Ba", "2c", "1/3", "2/3", 0.25], ["Ba", "4e", 0, 0, 0.1374], ["Ba", "4f", "1/3", "2/3", 0.5417], ["Er", "4f", "1/3", "2/3", 0.1037], ["Al", "4f", "1/3", "2/3", 0.6808], ["Zr", "2a", 0, 0, 0], ["O", "2d", "1/3", "2/3", 0.75], ["O", "12k", 0.1627, 0.3254, 0.0503], ["O", "12k", 0.4949, 0.9898, 0.658]], "relaxed_in": "r²SCAN", "starting_structure": "a measured one from the Crystallography Open Database", "slab": {"atoms": 138, "thickness_A": 15.5, "surface_cell": {"a": 5.95, "b": 24.92, "gamma": 90.0}}}, "values": {"surface_energy_J_per_m2": 1.2, "ionisation_energy_eV": 4.5, "electron_affinity_eV": 1.54, "ionisation_energy_hse06_eV": 5.11, "electron_affinity_hse06_eV": 1.2, "gap_at_face_eV": 1.96, "filled_surface_states_above_valence_top_eV": 0.36, "empty_surface_states_below_conduction_bottom_eV": 0.63, "tensile_surface_stress_averaged_over_directions_N_per_m": 0.8, "outer_atoms_move_out_from_slab_middle_A": {"Al": -0.38, "O": 0.36}}, "ground_state": {"method": "r²SCAN", "program": "our DFT code", "energy_above_hull_meV_per_atom": 10, "magnetic_order_without_4f_moments": "none"}, "run_times": {"this_property": ["The learned potential PET-OMat, first guess at the structure, which DFT may not use (46 atoms): 13 s on 4 vCPUs (Intel Xeon).", "The learned potential PET-OMat, screening and relaxations of candidate slabs, 5 runs: from 17 s (at most 128 atoms) to 13 min (at most 200 atoms, 8 faces) on 16 vCPUs (AMD EPYC), summing to 26 min.", "Our DFT code, r²SCAN single point, 12 runs: from 9 s (46 atoms, 16 k-points, cell with vacuum) to 4.0 min (230 atoms, 4 k-points, cell with vacuum) on 16 vCPUs, summing to 13 min.", "Our DFT code, r²SCAN single point, 4 runs (46 atoms): from 19 s (16 k-points) to 73 s (24 k-points) on 4 vCPUs (Intel Xeon), summing to 3.0 min.", "Our DFT code, r²SCAN relaxation in a fixed cell, 8 runs (cell with vacuum): from 18 s (46 atoms, 9 k-points, 7 steps) to 6.0 min (230 atoms, 3 k-points, 9 steps) on 16 vCPUs, summing to 13 min.", "Our DFT code, r²SCAN single point with band energies, 4 runs (cell with vacuum): from 80 s (92 atoms, 16 k-points, bands at 12 k-points) to 8.8 min (184 atoms, 8 k-points, bands at 18 k-points) on 16 vCPUs, summing to 16 min.", "Our DFT code, r²SCAN single point with band energies (46 atoms, 16 k-points, bands at 1 k-point): 20 s on 4 vCPUs (Intel Xeon).", "Our DFT code, HSE06 single point with band energies (46 atoms, 16 k-points, bands at 2 k-points): 3.6 min on 32 vCPUs (Intel Xeon).", "Our DFT code, HSE06 single point (46 atoms, 9 k-points, cell with vacuum): 13 min on 16 vCPUs (Intel Xeon).", "Our DFT code, HSE06 single point, 2 runs (92 atoms, cell with vacuum): 60 min (3 k-points) and 2.2 h (6 k-points) on 32 vCPUs (Intel Xeon).", "Together these used 126 vCPU-hours.", "These runs were for 4 cuts of its faces together."]}}